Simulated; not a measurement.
{"material": "amorphous Zr₉₅Lu₅ oxide", "family": "amorphous high-κ oxides", "design": {"base": "Zr", "second": "Lu", "second_percent": 5, "third": null, "third_percent": 0, "fourth": null, "fourth_percent": 0, "nitrogen": 0}, "nominal_atomic_percent": {"Lu": 1.68, "O": 66.39, "Zr": 31.93}, "method": "The learned potential PET-MAD-S 1.6 cooled 6 melts of about 101 atoms (starting temperature 3600 to 4100 K) at 80 to 270 K/ps, with its pressure corrected to DFT's, to 45% of their starting temperature, and then to 300 K in a few ps. r²SCAN+rVV10 then relaxed each glass's atoms and volume at 0 K. Springs kept the hot anions from pairing. So fast a quench leaves more disorder than a real glass has, and the composition may really crystallise or unmix. VASP then calculated the cells in r²SCAN+rVV10 at one k-point, without spin. A cell counts as relaxed if no force is over 0.15 eV/Å. A learned potential proposes how the ions follow a strain or a field, and directions in which it slides are pinned. That can leave one cell's modulus a fifth too high. The moduli are Voigt's averages, an upper bound. Neighbours are counted within 1.32 times the cation's usual distance to its three nearest anions, and their means are over the cations. The mean bond length averages each kind of bond's median. The formation energy is from the elements' crystals and molecules, whose runs had their own cutoff and k-meshes, with no correction. The electrons' responses are plain r²SCAN's. The spectrum is of independent electrons on a finer mesh, with the empty bands raised by HSE06's shift. Tauc's line is fitted where α is 30,000 to 200,000 per cm, and no gap is given where it ends well below the cells' lowest transitions. The index is at 633 nm, from ε∞ in a finite field, with that spectrum's dispersion.", "check_against_measurements": {"summary": "Against measurements on dense films and bulk glasses of oxides and oxynitrides, this method's mean error, and its root-mean-square error in a change, were: density 1% low and 5% (45 cases); Young's modulus 18% low and 21% (29 cases); index 1% high and 3% (34 cases); dielectric constant κ 3% low and 37% (76 cases); Tauc gap 13% low and 23% (31 cases, and 1 with no value). Over amorphous materials of all sorts, they were 1% high and 2% for 50 bond lengths, and 1% high and 13% for 53 coordination numbers. No formation energy or thermal conductivity was compared.", "properties": {"density": {"bar": "met", "least_change_taken_as_resolved": "12%"}, "Young's modulus": {"bar": "missed, with an error in a change of 21% (23% among films), against a bar of 11% and 64% for predicting no change", "least_change_taken_as_resolved": "26%"}, "refractive index": {"bar": "missed, with an error in a change of 4.1% among films, against a bar of 3.5% and 19% for predicting no change", "least_change_taken_as_resolved": "7%"}, "dielectric constant κ": {"bar": "missed, with an error in a change of 37% (45% among films), against a bar of 15% and 90% for predicting no change", "least_change_taken_as_resolved": "57%"}, "Tauc gap": {"bar": "missed, with an error in a change of 23%, against a bar of 9% and 39% for predicting no change", "least_change_taken_as_resolved": "26%"}, "mean bond length": {"bar": "missed, with an error in a change of 2.7% among films, against a bar of 2% and 22% for predicting no change", "least_change_taken_as_resolved": "4%"}, "mean coordination number": {"bar": "missed, with an error in a change of 13% (15% among films), against a bar of 10% and 69% for predicting no change", "least_change_taken_as_resolved": "17%"}}}, "known_limit": "In the comparison with measurements, five of nine films with much La or Zr had a calculated κ of 1.6 to 1.8 times the measured one, though two of LaLuO₃ had a third too little. So a rise in κ that comes from adding either may not be real.", "density_g_per_cm3": {"mean": 5.595, "standard_error": 0.093, "cells": 6}, "youngs_modulus_gpa": {"mean": 127.907, "standard_error": 3.264, "cells": 6}, "refractive_index": {"mean": 2.171, "standard_error": 0.023, "cells": 4}, "static_dielectric_constant": {"mean": 22.767, "standard_error": 1.177, "cells": 4}, "tauc_gap_ev": {"mean": 5.162, "standard_error": 0.044, "cells": 4}, "mean_coordination": {"mean": 6.468, "standard_error": 0.077, "cells": 6}, "mean_bond_length_angstrom": {"mean": 2.14, "standard_error": 0.005, "cells": 6}, "formation_energy_ev_per_atom": {"mean": -3.66, "standard_error": 0.007, "cells": 6}, "reuss_lower_bound_on_youngs_modulus_gpa": 102.861, "neighbours": {"Lu": {"O": {"number": 6.8, "median_distance_angstrom": 2.261}}, "O": {"Lu": {"number": 0.17, "median_distance_angstrom": 2.261}, "Zr": {"number": 3.105, "median_distance_angstrom": 2.133}}, "Zr": {"O": {"number": 6.451, "median_distance_angstrom": 2.133}}}, "spectrum": {"note": "Near and below the gap it includes the defect states that so fast a quench leaves.", "photon_energy_ev": [4.2, 4.7, 5.2, 5.7, 6.2, 6.7, 7.2, 7.7, 8.2], "epsilon_2": [0.0, 0.0, 0.056, 0.594, 2.019, 3.814, 5.29, 5.877, 6.031]}, "notes_on_the_results": {"remarks": ["2 of the 6 melts showed Bragg peaks at first, and ended amorphous only when cooled again, faster.", "HSE06's highest filled and lowest empty levels at Γ, which may be a defect's, lie 5.01, 5.09, 5.09, 4.91 eV apart in the cells. It puts the six levels on each side of the gap 1.13 eV further apart, on average, than r²SCAN does.", "Tauc's line is fitted to the cells' mean r²SCAN spectrum of independent electrons, raised by that much, where α is 30,000 to 200,000 cm⁻¹. α first reaches 10,000 cm⁻¹ at 5.35 eV and 100,000 cm⁻¹ at 5.85 eV.", "The cells' own indices are 2.230, 2.172, 2.122, 2.158, and those cells' mean density is 5.662 g/cm³."]}, "run_times": ["melt and quench on the learned potential PET-MAD-S 1.6 (with VASP's single points, to correct its pressure), 6 runs (99 to 101 atoms): 3,101 to 10,589 s each on 4 vCPUs (AMD EPYC, Intel Xeon).", "r²SCAN+rVV10 relaxation in VASP, 6 runs (99 to 101 atoms): 730 to 2,190 s each on 16 vCPUs (AMD EPYC, Intel Xeon).", "r²SCAN response to a field in VASP, 4 runs (101 atoms): 1,786 to 3,757 s each on 16 vCPUs (AMD EPYC, Intel Xeon).", "r²SCAN+rVV10 force constants in VASP, 4 runs (101 atoms): 625 to 1,083 s each on 16 vCPUs (AMD EPYC, Intel Xeon).", "r²SCAN+rVV10 elastic constants in VASP, 6 runs (99 to 101 atoms): 938 to 2,087 s each on 16 vCPUs (AMD EPYC, Intel Xeon).", "HSE06 levels in VASP, 4 runs (101 atoms): 152 to 342 s each on 16 vCPUs (AMD EPYC).", "r²SCAN optical spectrum in VASP, 4 runs (101 atoms): 437 to 1,288 s each on 16 vCPUs (AMD EPYC, Intel Xeon)."]}